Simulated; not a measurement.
{"formula": "La2NiGaO6", "space_group": "P2_1/c", "property": "infrared spectrum", "method": {"name": "r²SCAN+U (U = 2.4 eV on Ni), from the harmonic vibrations at Γ and the Born charges, with those charges from Berry phases, and with the electronic permittivity in HSE06", "program": "dft", "known_error": "In our tests of r²SCAN on 200 measured infrared and Raman lines of 41 crystals, half of the frequencies were within 1.6% and nine in ten within 7%, soft ones worst, but no intensity was compared with a measurement; none of those tests was on a magnet."}, "notes": ["In our tests HSE06's electronic permittivity was 5% below the measured one in MnO, and 7 to 25% below PBEsol+U's in four oxides.", "By symmetry, the optical modes are 12Ag + 12Bg, seen in Raman spectra alone; and 17Au + 16Bu, seen in infrared spectra alone.", "Only a few kinds of bond are examined in naming a mode's motion, so it may also stretch others.", "The lines are at their harmonic, transverse frequencies. Stability away from Γ wasn't calculated. Intensities are areas, averaged over directions and for a mole of the formula as it's written. A relative one has the largest as 100, and is null where symmetry forbids the line. Brackets give the direction of the field that is absorbed. Only the main shares of the kinetic energy are given.", "The remaining notes are on the crystal's structure and ground state.", "In our tests on oxides, the gap in r²SCAN with a U missed measured ones by 0.5 eV on average, and was about as often too wide as too narrow.", "r²SCAN+U can choose the wrong magnetic order, or give one to a crystal that really has none."], "caution": "Some of these results are doubtful; see the notes after them.", "values": {"infrared_active_lines": 33, "strongest_line_cm-1": 312, "its_intensity_km_per_mol": 1175, "total_intensity_km_per_mol": 8912, "highest_polar_longitudinal_frequency_cm-1": 682, "lines": [{"frequency_cm-1": 53, "symmetry": "Ag", "relative_intensity": null, "raman_active": true, "kinetic_energy": "La 70%, O 30%"}, {"frequency_cm-1": 79, "symmetry": "Au (∥ b)", "relative_intensity": 0, "raman_active": false, "kinetic_energy": "La 91%"}, {"frequency_cm-1": 102, "symmetry": "Bg", "relative_intensity": null, "raman_active": true, "kinetic_energy": "La 92%"}, {"frequency_cm-1": 111, "symmetry": "Bg", "relative_intensity": null, "raman_active": true, "kinetic_energy": "O 91%"}, {"frequency_cm-1": 118, "symmetry": "Bu (⊥ b)", "relative_intensity": 0, "raman_active": false, "kinetic_energy": "La 82%"}, {"frequency_cm-1": 124, "symmetry": "Bg", "relative_intensity": null, "raman_active": true, "kinetic_energy": "O 56%, La 44%"}, {"frequency_cm-1": 131, "symmetry": "Au (∥ b)", "relative_intensity": 6, "raman_active": false, "kinetic_energy": "La 69%, Ga 24%"}, {"frequency_cm-1": 134, "symmetry": "Ag", "relative_intensity": null, "raman_active": true, "kinetic_energy": "La 92%"}, {"frequency_cm-1": 142, "symmetry": "Ag", "relative_intensity": null, "raman_active": true, "kinetic_energy": "La 69%, O 31%"}, {"frequency_cm-1": 151, "symmetry": "Au (∥ b)", "relative_intensity": 52, "raman_active": false, "kinetic_energy": "La 43%, O 26%, Ga 19%"}, {"frequency_cm-1": 154, "symmetry": "Bg", "relative_intensity": null, "raman_active": true, "kinetic_energy": "La 68%, O 32%"}, {"frequency_cm-1": 161, "symmetry": "Bg", "relative_intensity": null, "raman_active": true, "kinetic_energy": "La 70%, O 30%"}, {"frequency_cm-1": 161, "symmetry": "Bu (⊥ b)", "relative_intensity": 38, "raman_active": false, "kinetic_energy": "La 38%, O 27%, Ni 19%"}, {"frequency_cm-1": 165, "symmetry": "Bu (⊥ b)", "relative_intensity": 3, "raman_active": false, "kinetic_energy": "Ga 43%, Ni 25%, O 23%"}, {"frequency_cm-1": 171, "symmetry": "Au (∥ b)", "relative_intensity": 0, "raman_active": false, "kinetic_energy": "Ni 34%, Ga 23%, O 23%"}, {"frequency_cm-1": 171, "symmetry": "Bu (⊥ b)", "relative_intensity": 38, "raman_active": false, "kinetic_energy": "La 43%, Ga 21%, O 20%"}, {"frequency_cm-1": 173, "symmetry": "Ag", "relative_intensity": null, "raman_active": true, "kinetic_energy": "La 65%, O 35%"}, {"frequency_cm-1": 217, "symmetry": "Au (∥ b)", "relative_intensity": 0, "raman_active": false, "kinetic_energy": "Ni 79%"}, {"frequency_cm-1": 228, "symmetry": "Au (∥ b)", "relative_intensity": 5, "raman_active": false, "kinetic_energy": "Ga 76%, O 19%"}, {"frequency_cm-1": 238, "symmetry": "Au (∥ b)", "relative_intensity": 61, "raman_active": false, "kinetic_energy": "O 65%, Ga 31%"}, {"frequency_cm-1": 239, "symmetry": "Bu (⊥ b)", "relative_intensity": 4, "raman_active": false, "kinetic_energy": "O 62%, Ga 19%"}, {"frequency_cm-1": 239, "symmetry": "Ag", "relative_intensity": null, "raman_active": true, "kinetic_energy": "O 100%"}, {"frequency_cm-1": 245, "symmetry": "Bu (⊥ b)", "relative_intensity": 87, "raman_active": false, "kinetic_energy": "Ga 56%, O 23%, Ni 21%"}, {"frequency_cm-1": 257, "symmetry": "Au (∥ b)", "relative_intensity": 37, "raman_active": false, "kinetic_energy": "O 48%, Ga 38%"}, {"frequency_cm-1": 265, "symmetry": "Ag", "relative_intensity": null, "raman_active": true, "kinetic_energy": "O 98%"}, {"frequency_cm-1": 270, "symmetry": "Au (∥ b)", "relative_intensity": 0, "raman_active": false, "kinetic_energy": "O 47%, Ga 35%"}, {"frequency_cm-1": 290, "symmetry": "Bu (⊥ b)", "relative_intensity": 7, "raman_active": false, "kinetic_energy": "Ga 49%, Ni 37%"}, {"frequency_cm-1": 297, "symmetry": "Bu (⊥ b)", "relative_intensity": 5, "raman_active": false, "kinetic_energy": "O 67%, Ga 22%"}, {"frequency_cm-1": 302, "symmetry": "Au (∥ b)", "relative_intensity": 0, "raman_active": false, "kinetic_energy": "O 76%"}, {"frequency_cm-1": 308, "symmetry": "Ag", "relative_intensity": null, "raman_active": true, "kinetic_energy": "O 99%"}, {"frequency_cm-1": 312, "symmetry": "Bu (⊥ b)", "relative_intensity": 100, "raman_active": false, "kinetic_energy": "O 58%, Ni 26%, Ga 16%"}, {"frequency_cm-1": 325, "symmetry": "Bu (⊥ b)", "relative_intensity": 18, "raman_active": false, "kinetic_energy": "O 87%"}, {"frequency_cm-1": 326, "symmetry": "Bg", "relative_intensity": null, "raman_active": true, "kinetic_energy": "O 89%"}, {"frequency_cm-1": 347, "symmetry": "Bg", "relative_intensity": null, "raman_active": true, "kinetic_energy": "O 98%"}, {"frequency_cm-1": 355, "symmetry": "Au (∥ b)", "relative_intensity": 8, "raman_active": false, "kinetic_energy": "O 85%"}, {"frequency_cm-1": 368, "symmetry": "Au (∥ b)", "relative_intensity": 20, "raman_active": false, "kinetic_energy": "O 61%, Ni 36%"}, {"frequency_cm-1": 377, "symmetry": "Bu (⊥ b)", "relative_intensity": 41, "raman_active": false, "kinetic_energy": "O 69%, Ni 28%"}, {"frequency_cm-1": 382, "symmetry": "Bg", "relative_intensity": null, "raman_active": true, "kinetic_energy": "O 99%"}, {"frequency_cm-1": 387, "symmetry": "Bu (⊥ b)", "relative_intensity": 45, "raman_active": false, "kinetic_energy": "O 72%, Ni 25%"}, {"frequency_cm-1": 395, "symmetry": "Au (∥ b)", "relative_intensity": 4, "raman_active": false, "kinetic_energy": "O 65%, Ni 31%"}, {"frequency_cm-1": 399, "symmetry": "Ag", "relative_intensity": null, "raman_active": true, "kinetic_energy": "O 100%", "motion": "stretches Ga–O and Ni–O"}, {"frequency_cm-1": 405, "symmetry": "Bu (⊥ b)", "relative_intensity": 33, "raman_active": false, "kinetic_energy": "O 72%, Ni 26%"}, {"frequency_cm-1": 414, "symmetry": "Ag", "relative_intensity": null, "raman_active": true, "kinetic_energy": "O 100%"}, {"frequency_cm-1": 423, "symmetry": "Ag", "relative_intensity": null, "raman_active": true, "kinetic_energy": "O 100%"}, {"frequency_cm-1": 424, "symmetry": "Bg", "relative_intensity": null, "raman_active": true, "kinetic_energy": "O 100%", "motion": "stretches Ni–O and Ga–O"}, {"frequency_cm-1": 430, "symmetry": "Ag", "relative_intensity": null, "raman_active": true, "kinetic_energy": "O 100%", "motion": "stretches Ni–O and Ga–O"}, {"frequency_cm-1": 480, "symmetry": "Au (∥ b)", "relative_intensity": 3, "raman_active": false, "kinetic_energy": "O 87%"}, {"frequency_cm-1": 490, "symmetry": "Bg", "relative_intensity": null, "raman_active": true, "kinetic_energy": "O 100%"}, {"frequency_cm-1": 532, "symmetry": "Bg", "relative_intensity": null, "raman_active": true, "kinetic_energy": "O 98%", "motion": "stretches Ni–O and Ga–O"}, {"frequency_cm-1": 550, "symmetry": "Au (∥ b)", "relative_intensity": 0, "raman_active": false, "kinetic_energy": "O 87%", "motion": "stretches Ga–O"}, {"frequency_cm-1": 564, "symmetry": "Bu (⊥ b)", "relative_intensity": 29, "raman_active": false, "kinetic_energy": "O 91%", "motion": "stretches Ga–O and Ni–O"}, {"frequency_cm-1": 581, "symmetry": "Bu (⊥ b)", "relative_intensity": 0, "raman_active": false, "kinetic_energy": "O 84%, Ni 15%", "motion": "stretches Ni–O and Ga–O"}, {"frequency_cm-1": 584, "symmetry": "Au (∥ b)", "relative_intensity": 66, "raman_active": false, "kinetic_energy": "O 84%, Ni 15%", "motion": "stretches Ni–O and Ga–O"}, {"frequency_cm-1": 601, "symmetry": "Au (∥ b)", "relative_intensity": 0, "raman_active": false, "kinetic_energy": "O 87%", "motion": "stretches Ni–O and Ga–O"}, {"frequency_cm-1": 608, "symmetry": "Bu (⊥ b)", "relative_intensity": 45, "raman_active": false, "kinetic_energy": "O 89%", "motion": "stretches Ni–O and Ga–O"}, {"frequency_cm-1": 647, "symmetry": "Bg", "relative_intensity": null, "raman_active": true, "kinetic_energy": "O 100%", "motion": "stretches Ga–O and Ni–O"}, {"frequency_cm-1": 674, "symmetry": "Ag", "relative_intensity": null, "raman_active": true, "kinetic_energy": "O 100%", "motion": "stretches Ga–O and Ni–O"}]}, "structure": {"cell": {"a": 5.463, "b": 5.41, "c": 9.51, "beta": 123.74}, "sites": [["La", "4e", 0.2416, 0.0173, 0.7476], ["Ni", "2a", 0, 0, 0], ["Ga", "2d", 0.5, 0, 0.5], ["O", "4e", 0.1869, 0.2346, 0.4629], ["O", "4e", 0.225, 0.7259, 0.4619], ["O", "4e", 0.3274, 0.0046, 0.2606]], "relaxed_in": "r²SCAN+U (U = 2.4 eV on Ni)", "starting_structure": "a calculated one from the Alexandria database"}, "ground_state": {"method": "r²SCAN+U", "program": "dft", "energy_above_hull_meV_per_atom": 27, "magnetic_order": "ferromagnetic"}, "notes_on_the_results": {"notes": ["The second strongest line, at 245 cm⁻¹, is 87% as strong as the strongest, so a small error could make them change places.", "The Born charges, as means over directions and each element's atoms, are 4.34 for La, 2.23 for Ni, 4.07 for Ga and −2.50 for O. A line's dipole needn't follow from the mean Born charges, since their principal values run from 2.77 to 4.83 for Ga and from −3.21 to −1.90 for O.", "The remaining notes are on the crystal's structure and ground state.", "The gap depends on the magnetic order: on the k-points of the final runs in r²SCAN+U, an order with opposed spins at +10.4 meV per Ni has a gap about 0.4 eV wider than the given order's."]}, "run_times": {"this_property": ["r²SCAN+U finite-difference Γ-point phonons with their ground state (20 atoms, 96 k-points, spin-polarised): 13 min on 16 vCPUs (Intel Xeon).", "r²SCAN+U single point with Berry-phase polarisation, 31 runs (20 atoms, 245 k-points, spin-polarised): 44 s to 12 min each on 16 vCPUs (Intel Xeon), summing to 73 min.", "HSE06 single point (20 atoms, 36 k-points, spin-polarised): 8.6 min on 16 vCPUs (Intel Xeon).", "HSE06 DFPT permittivity and Born charges with their ground state (20 atoms, 36 k-points, further k-points of its own for the field's response, spin-polarised): 11 min on 32 vCPUs (Intel Xeon).", "Together these used 31 vCPU-hours."]}}